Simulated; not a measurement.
{"formula": "BaInAlTe4", "space_group": "P4/nbm", "property": "pair of antisites", "of": {"defect": "Al and In on each other's sites", "charge": 0}, "method": {"name": "r²SCAN+rVV10 supercell, relaxed in a fixed cell", "program": "dft", "known_error": "It wasn't checked against measurement; in our tests larger cells changed it by up to 0.52 eV, and may change it by more where the two atoms aren't neighbours or leave their sites."}, "notes": ["Two nearby atoms of unlike elements, from among Al, Ba, In and Te, were exchanged in a supercell of 84 atoms that repeats every 12.2 Å, and all atoms were relaxed in the fixed cell.", "Only the neutral defect was calculated, though in a crystal with a gap a charged one may cost less.", "The values leave out spin–orbit coupling.", "The remaining notes are on the crystal's structure and ground state.", "The gap in r²SCAN+rVV10 is typically 20 to 30% too narrow, by our tests.", "With spin–orbit coupling a gap in r²SCAN+rVV10 is usually too narrow, so it needn't be nearer the real one than the gap without."], "structure": {"origin_choice": 2, "cell": {"a": 8.606, "c": 7.01}, "sites": [["Ba", "2a", 0.25, 0.25, 0], ["In", "2d", 0.75, 0.25, 0.5], ["Al", "2c", 0.75, 0.25, 0], ["Te", "8m", 0.0786, 0.9214, 0.2345]], "relaxed_in": "r²SCAN+rVV10", "starting_structure": "a calculated one, made by putting other elements into a structure from the Materials Project or the Crystallography Open Database and relaxing it with the learned potential PET-OMat"}, "values": {"energy_to_exchange_two_nearby_atoms_eV": 0.01}, "ground_state": {"method": "r²SCAN+rVV10", "program": "dft", "energy_above_hull_meV_per_atom": 3, "magnetic_order": "none"}, "notes_on_the_results": {"notes": ["The cheapest pair is Al–In (3.50 Å), whose exchange takes 0.01 eV.", "The mean distance to the atoms that were nearest to each site goes from 2.66 to 2.81 Å with In on Al's site (4 Te) and from 2.80 to 2.65 Å with Al on In's site (4 Te).", "The crystal's gap in r²SCAN+rVV10 is 1.30 eV, and the swap leaves no level deep in it, and no free electrons or holes.", "A learned potential (PET-OMat) gave DFT its first guess, and found no other low minimum by pushing the atoms around this pair, leaving aside any in which it goes back. Further pairs were relaxed only with that potential, which puts Ba–In (5.55 Å), In–Te (2.80 Å), Al–Ba (4.30 Å) and 2 more higher, though it can misrank them."]}, "run_times": {"this_property": ["The learned potential PET-OMat, relaxations of a supercell with an antisite pair (84 atoms, 6 defect positions): 74 s on 16 vCPUs (AMD EPYC).", "r²SCAN+rVV10 relaxation in a fixed cell, 2 runs (84 atoms, 4 k-points, 4 steps): 60 s to 2.0 min each on 16 vCPUs (Intel Xeon).", "r²SCAN+rVV10 single point, 3 runs (84 atoms): from 89 s to 2.0 min (both of those: 4 k-points, spin-polarised) on 16 vCPUs (Intel Xeon), summing to 5.1 min.", "r²SCAN+rVV10 single point, 2 runs (14 atoms): 12 s (24 k-points) and 14 s (48 k-points) on 4 vCPUs (Intel Xeon 6975P-C).", "Together these used 2.5 vCPU-hours.", "Its runs, timed or not, include those on the perfect crystal."]}}